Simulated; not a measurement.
{"formula": "KLiPtBr6", "space_group": "P312", "property": "Bader charges", "method": {"name": "r²SCAN+rVV10, with Bader's analysis of the density", "program": "our DFT code", "known_error": "In our tests on over 100 crystals, our DFT code's and VASP's mean charges of an element differed by 0.01 e in the median, and by about 0.3 e at most, in perchlorates, where our DFT code's match a calculation with all the electrons."}, "notes": ["A Bader charge is not an oxidation state: in a salt it's usually smaller, and in an alloy it also counts how the atoms share the space.", "Our own script averages the atoms' charges, and gives any maximum of the density on a bond between two like atoms of a non-metal or metalloid to those atoms.", "The values leave out spin–orbit coupling.", "The remaining notes are on the crystal's structure and ground state.", "In our tests on compounds of Rh, Ir, Pd, Pt or Au with oxygen or a halogen, the gap in r²SCAN+rVV10 was typically 30 to 50% narrower than HSE06's, which may itself be too wide.", "With spin–orbit coupling a gap in r²SCAN+rVV10 is usually too narrow, so it needn't be nearer the real one than the gap without."], "structure": {"cell": {"a": 6.677, "c": 7.104}, "sites": [["K", "1a", 0, 0, 0], ["Li", "1d", "1/3", "2/3", 0.5], ["Pt", "1f", "2/3", "1/3", 0.5], ["Br", "6l", 0.3746, 0.0208, 0.7029]], "relaxed_in": "r²SCAN+rVV10", "starting_structure": "a calculated one from the Alexandria database"}, "values": {"mean_charges_e": {"K": 0.86, "Li": 0.9, "Pt": 0.7, "Br": -0.41}, "mean_basin_volumes_Å3": {"K": 22.3, "Li": 3.7, "Pt": 16.1, "Br": 37.3}}, "ground_state": {"method": "r²SCAN+rVV10", "program": "our DFT code", "energy_above_hull_meV_per_atom": 69, "magnetic_order": "none"}, "notes_on_the_results": {"notes": ["The basins leave out 3% of the cell, where the density is under 0.001 electrons per bohr³."]}, "run_times": {"this_property": ["Our DFT code, r²SCAN+rVV10 single point with Bader charges (9 atoms, 150 k-points): 28 s on 4 vCPUs (Intel Xeon)."]}}